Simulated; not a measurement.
{"formula": "C20H22N8Pd", "space_group": "P-1", "property": "relaxed structure and formation energy", "method": {"name": "r²SCAN+rVV10", "program": "dft", "known_error": "On molecular and organic crystals with hydrogen in our tests, none with a Hubbard U, it put 14 formation energies 0.1 eV per atom below their measured enthalpies, and made volumes 5% too small, on average. Its competing phases and elements may have used any of our builds. Put on one zero, their energies agreed within 0.13 meV per atom in nine of ten, but about one magnetic run in fifty ended in another state."}, "notes": ["The hull is built from a list of measured and predicted phases of these elements, in the same method. Most of those were relaxed by a learned potential and then loosely by DFT, which in a few left the potential's cell as it was.", "In our tests the cohesive energies of 22 transition metals missed by 0.4 eV per atom on average, and a compound carries its elements' errors in proportion.", "The formation energy leaves out zero-point energy, which matters with so much hydrogen.", "The cohesive energy is relative to free atoms, and not to free molecules.", "An organic compound can lie far above the hull and still keep, since its bonds change only over high barriers.", "The groups are judged by their atoms' distances, and leave out bonds to metals.", "A label such as C1 counts that element's sites, in the structure's order.", "Our list of phases has no other structure of this formula, so none was compared.", "In a crystal of molecules, the gap in r²SCAN+rVV10 was typically 35 to 45% narrower than by G₀W₀ in our tests."], "values": {"formation_energy_eV_per_atom": -0.035, "energy_above_hull_meV_per_atom": 176, "cohesive_energy_eV_per_atom": 4.91, "band_gap_eV": 2.32, "gap_is_direct": true, "least_direct_gap_eV": 2.32, "density_g_per_cm3": 1.74, "volume_Å3_per_atom": 9.01, "magnetic_order": "none", "covalent_groups_of_non_metals_per_formula_unit": {"C10H11N4": 2}, "dimensions_of_bonding": 0, "is_polar": false, "nearest_neighbours_Å": {"C–H": 1.08, "C–N": 1.34, "N–N": 1.34, "Pd–N": 2.0}, "neighbours": {"Pd": "4 N (2 at 2.00 and 2 at 2.04 Å) [PdN₄ square, angles 79 to 101°]", "C1, C3 and C5": "1 H at 1.08 Å and 2 C at 1.38 to 1.39 Å (C–C–C 119 to 120°)", "C2": "1 H at 1.09 Å, 1 N at 1.34 Å and 1 C at 1.39 Å (N–C–C 121°)", "C4": "1 N at 1.36 Å and 2 C at 1.39 and 1.44 Å", "C6 and C9": "2 N at 1.34 to 1.35 Å and 1 C at 1.44 to 1.49 Å", "C7": "3 H (2 at 1.09 and 1 at 1.10 Å) and 1 C at 1.52 Å", "C8 and C10": "2 H at 1.09 to 1.10 Å (106 to 107° apart) and 2 C at 1.49 to 1.53 Å (C–C–C 112 to 114°)", "N1": "2 C at 1.34 and 1.36 Å (120° apart) and 1 Pd at 2.04 Å", "N2": "1 N at 1.34 Å, 1 C at 1.34 Å (N–N–C 108°) and 1 Pd at 2.00 Å", "N3": "1 N at 1.34 Å and 1 C at 1.34 Å (N–N–C 104°)", "N4": "2 C at 1.34 and 1.35 Å (102° apart)", "H1, H2, H3, H4, H5, H6, H7, H8, H9, H10 and H11": "1 C at 1.08 to 1.10 Å"}, "lowest_mixture_of_other_formulas": [{"formula": "NH3", "space_group": "P2_13", "share_of_atoms": 0.549, "formation_energy_eV_per_atom": -0.365, "structure_is_from": "the Materials Project"}, {"formula": "C", "share_of_atoms": 0.382}, {"formula": "C3H6N6", "space_group": "P2_1/c", "share_of_atoms": 0.049, "formation_energy_eV_per_atom": -0.23}, {"formula": "Pd", "share_of_atoms": 0.02}], "energy_above_that_mixture_meV_per_atom": 176}, "structure": {"cell": {"a": 5.494, "b": 8.287, "c": 10.631, "alpha": 88.56, "beta": 78.82, "gamma": 75.45}, "sites": [["Pd", "1a", 0, 0, 0], ["C", "2i", 0.0063, 0.4078, 0.7404], ["C", "2i", 0.0426, 0.7339, 0.199], ["C", "2i", 0.1647, 0.4894, 0.7863], ["C", "2i", 0.2153, 0.285, 0.9478], ["C", "2i", 0.2722, 0.427, 0.8905], ["C", "2i", 0.3039, 0.2089, 0.0594], ["C", "2i", 0.3218, 0.7536, 0.4779], ["C", "2i", 0.3866, 0.8859, 0.6761], ["C", "2i", 0.4638, 0.128, 0.2198], ["C", "2i", 0.4945, 0.2454, 0.432], ["N", "2i", 0.0591, 0.2066, 0.9025], ["N", "2i", 0.2241, 0.0733, 0.1018], ["N", "2i", 0.3255, 0.0198, 0.205], ["N", "2i", 0.4554, 0.2487, 0.1314], ["H", "2i", 0.0822, 0.5464, 0.3404], ["H", "2i", 0.1652, 0.8032, 0.2299], ["H", "2i", 0.1508, 0.7176, 0.5288], ["H", "2i", 0.2028, 0.6024, 0.743], ["H", "2i", 0.1929, 0.8754, 0.718], ["H", "2i", 0.2584, 0.8767, 0.4385], ["H", "2i", 0.3157, 0.2213, 0.485], ["H", "2i", 0.3659, 1.0106, 0.6367], ["H", "2i", 0.3945, 0.4901, 0.9276], ["H", "2i", 0.412, 0.6666, 0.397], ["H", "2i", 0.4415, 0.3684, 0.3901]], "relaxed_in": "r²SCAN+rVV10", "before_relaxation": {"source": "a measured one from the Crystallography Open Database", "space_group": "P-1", "cell": {"a": 5.434, "b": 8.491, "c": 10.974, "alpha": 88.13, "beta": 80.55, "gamma": 76.34}, "sites": [["Pd", "1a", 0, 0, 0], ["C", "2i", 0.001, 0.3983, 0.7477], ["C", "2i", 0.0477, 0.7396, 0.1948], ["C", "2i", 0.1583, 0.4797, 0.7925], ["C", "2i", 0.2116, 0.2816, 0.9501], ["C", "2i", 0.266, 0.42, 0.8948], ["C", "2i", 0.3058, 0.2068, 0.0601], ["C", "2i", 0.3323, 0.7534, 0.4828], ["C", "2i", 0.3785, 0.8805, 0.6804], ["C", "2i", 0.4715, 0.1296, 0.2165], ["C", "2i", 0.496, 0.2415, 0.4231], ["N", "2i", 0.0561, 0.2025, 0.9055], ["N", "2i", 0.2284, 0.0734, 0.0995], ["N", "2i", 0.3354, 0.021, 0.2023], ["N", "2i", 0.4586, 0.2482, 0.1298], ["H", "2i", 0.0724, 0.5632, 0.3215], ["H", "2i", 0.1543, 0.794, 0.2258], ["H", "2i", 0.1857, 0.7151, 0.5212], ["H", "2i", 0.1916, 0.5735, 0.7543], ["H", "2i", 0.2101, 0.8632, 0.7132], ["H", "2i", 0.2763, 0.8603, 0.451], ["H", "2i", 0.3397, 0.2141, 0.4644], ["H", "2i", 0.355, 0.9888, 0.6464], ["H", "2i", 0.3742, 0.4727, 0.9262], ["H", "2i", 0.4256, 0.6817, 0.4164], ["H", "2i", 0.4491, 0.3484, 0.3876]]}}, "measured": ["Measured at 200 K: a = 5.434 Å, b = 8.491 Å, c = 10.974 Å, α = 88.13°, β = 80.55° and γ = 76.34° (Zakharchenko et al., New Journal of Chemistry, 2019; COD 7058495). The relaxed volume is 5.3% smaller. In the measured cell, the relaxed fractional coordinates put every atom but H within 0.12 Å of its measured place, and every H within 0.29 Å. A measured place of H is often rough, above all where it was found with X-rays, which hardly see H and put it too near the atom that it is bonded to."], "notes_on_the_results": {"notes": ["DFT reaches this structure both by itself and after a learned potential has taken the relaxation's first steps. No distortion of lower symmetry was looked for, except any that an order of spins or orbitals brings, so the crystal may be unstable against one.", "Its volume ends 5% smaller than in the measured structure from which it began. The calculation leaves out thermal and zero-point expansion.", "The strongest bonds, judged by their lengths, form separate PdC₂₀N₈H₂₂ groups, and the shortest contact between those is H–H at 2.13 Å. Between atoms other than H it is C–N at 3.25 Å.", "The formation energy is relative to fcc Pd (ferromagnetic in r²SCAN+rVV10, unlike the real metal; the moments lower that metal by about 10 meV per Pd atom), graphite, N₂ molecules and H₂ molecules.", "No moments survive from a start with parallel spins.", "The band gap is direct, at the zone-boundary point k = (0.5, 0, 0.5). The valence bands are as high at the zone-boundary point k = (0.5, 0.5, 0.5), to within 0.01 eV. The conduction bands are as low at the zone-boundary point k = (0.5, 0, 0), to within 0.01 eV. Here k is in the reciprocal axes of the conventional cell."]}, "run_times": {"relaxation_and_ground_state": ["The learned potential PET-MAD, first guess at the structure, which DFT may not use (51 atoms): 40 s on 4 vCPUs (AMD EPYC).", "r²SCAN+rVV10 single point, 2 runs (51 atoms, 24 k-points, spin-polarised): 11 to 16 s each on 16 vCPUs (AMD EPYC).", "r²SCAN+rVV10 relaxation, 5 runs (51 atoms): from 10 s (24 k-points, 2 steps) to 41 s (24 k-points, 16 steps) on 16 vCPUs, summing to 1.9 min.", "r²SCAN+rVV10 single point with band energies, 3 runs (51 atoms, 24 k-points): from 9 s (bands at 15 k-points) to 23 s (bands at 109 k-points) on 16 vCPUs (AMD EPYC), summing to 47 s.", "Together these used 53 vCPU-minutes."]}}